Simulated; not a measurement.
{"formula": "Zr8C4ON3", "space_group": "R-3m", "property": "optical response and colour of a metal", "method": {"name": "r²SCAN", "program": "dft", "known_error": "In our tests on 21 metals, its reflectance near 633 nm missed the measured one by 4 percentage points in the median, but by 19 to 28 in copper, TiN and AuAl₂, and in an earlier test by 38 in VN."}, "notes": ["The spectrum is that of independent particles, without local fields or spin–orbit coupling. The free electrons' damping isn't calculated, but taken as 0.1 eV. The transitions between bands are smeared by 0.1 eV, and their lifetimes, which would smooth peaks and dips, are left out.", "A reflectance is a flat surface's at normal incidence, and the colour is that of its mirror reflection in daylight. They and ε are means over polarisations. The film is free-standing and has that mean ε, and the sunlight is AM1.5G. The sphere is far smaller than the wavelength, and a value for a range is a mean over photon energy. The dip is the lowest clear local minimum from 390 to 750 nm, and its place is only rough.", "The lowest plasmon is taken as the first energy at which ε₁ rises through zero with an ε₂ under 2, or under 5 if that zero is sharp. The strongest peak of energy loss can lie far higher. Over 8 eV ε₁ often grazes zero, so the plasmon can be many eV wide, and another zero could have counted. Its energy hasn't been tested against measurement."], "values": {"unscreened_plasma_energy_of_free_electrons_eV": 5.28, "least_unscreened_plasma_energy_over_polarisations_eV": 4.68, "polarisation_of_plasmon_and_onset": "across c", "lowest_plasmon_eV": 16.16, "interband_onset_eV": null, "reflectance_percent": {"450 nm": 19, "550 nm": 35, "633 nm": 65, "650 nm": 67}, "permittivity_at_633_nm": {"ε1": -5.4, "ε2": 4.5}, "dip_in_reflectance": {"wavelength_nm": 480, "reflectance_percent": 17}, "interband_ε2": {"0.5 eV": 56, "0.75 eV": 19, "1 eV": 10, "1.25 eV": 16, "1.5 eV": 7.8, "2 eV": 3.8, "3 eV": 4.4, "5 eV": 7.9}, "plasmonic_quality_−ε1/ε2_at_633_nm": 1.2, "colour_CIELAB": {"L*": 69, "a*": 21, "b*": 31, "C*": 38}, "sunlight_absorbed_by_an_opaque_piece_percent": 39, "daylight_through_a_10_nm_film_percent": 68, "width_of_hyperbolic_range_eV": 0.0, "absorption_of_a_small_sphere_in_water_um2_per_um3": {"400 to 700 nm": 31, "700 to 1350 nm": 6.0}, "mean_interband_ε2_from_800_to_2500_nm": 18}, "structure": {"cell": {"a": 6.57, "c": 16.153}, "sites": [["Zr", "6c", 0, 0, 0.2509], ["Zr", "18h", 0.1638, 0.8362, 0.0806], ["C", "3a", 0, 0, 0], ["C", "9e", 0.5, 0, 0], ["O", "3b", 0, 0, 0.5], ["N", "9d", 0.5, 0, 0.5]], "relaxed_in": "r²SCAN", "starting_structure": "a calculated one from the Alexandria database"}, "ground_state": {"method": "r²SCAN", "program": "dft", "energy_above_hull_meV_per_atom": 10, "magnetic_order": "none"}, "notes_on_the_results": {"notes": ["The free electrons' plasma energy is 5.28 eV (5.6 across c and 4.7 along c). The plasmon is given for light polarised across c, where the crystal conducts best. That polarisation's ε₁ first rises through zero at 2.37 eV, but with an ε₂ of 3.0 that is too damped to count as a plasmon. With such a loss a zero counts only if its width is under a fifth of its energy, and this one's width is 0.61 eV. The lowest zero that is sharp, or has little loss, is the plasmon at 16.16 eV.", "Up to 8 eV, the mean ε₂ of the transitions between bands has local peaks of 17 at 1.2 eV and 9.4 at 5.4 eV. For light polarised across c, the ε₂ of the transitions between bands is already over 1 at 0.3 eV, the lowest energy that is looked at, so no onset is given. A clear window, in which it stays under 1 just above the plasmon, is looked for only where the plasmon lies under 5 eV.", "At 633 nm, depending on the polarisation, it reflects 68% across c and 58% along c, a contrast of 9 points by the unrounded values.", "Between 0.5 and 5 eV, a small sphere of it in water absorbs with its most prominent peak at 2.11 eV, where its cross-section for each volume is 65 μm² per μm³ and ε is −3.0 + 2.9i. The sphere's plasmon needs ε₁ near −3.5 and a small ε₂.", "From 7.28 eV to 8 eV, the highest that is looked at, ε₁ is negative for one polarisation and positive for another, and that is the widest of several such stretches. But to count as hyperbolic it has to be larger in size than ε₂ in both, and no such range is 0.05 eV wide. Within that stretch it comes nearest at 7.80 eV, where ε is −0.78 + 7.6i across c and 0.81 + 7.9i along c."]}, "run_times": {"this_property": ["r²SCAN single point with independent-particle optics (16 atoms, 7×7×7 k-mesh, 172 bands, k·p interpolation between the k-points): 1.8 min on 4 vCPUs (AMD EPYC)."]}}